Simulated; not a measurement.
{"formula": "Ba2Zn3In4Ge", "space_group": "P-4m2", "property": "plasma frequency and Fermi velocity", "method": {"name": "r²SCAN", "program": "The DFT code and BoltzTraP2 26.3.1", "known_error": "In our tests on 28 metals, its plasma frequencies missed the measured ones by 13% in the median and were mostly too high, most of all in the magnets Fe and FeSn, at 1.7 and 2.6 times the measured."}, "notes": ["BoltzTraP2 interpolated the bands from 1350 irreducible k-points. The sums over the Fermi surface are at 300 K, without spin–orbit coupling. The plasma frequency is Drude's, unscreened. All electrons are taken to have one mean free path λ, which isn't calculated. Correlations that make electrons heavier are left out."], "values": {"plasma_frequency_eV": 3.83, "rms_fermi_velocity_1e5_m_per_s": 6.42, "resistivity_times_mean_free_path_1e-16_ohm_m2": 23.5, "lowest_plasma_frequency_eV": 2.24, "highest_plasma_frequency_eV": 4.41, "resistivity_times_mean_free_path_along_best_axis_1e-16_ohm_m2": 18.1, "resistivity_times_mean_free_path_along_worst_axis_1e-16_ohm_m2": 58.1}, "structure": {"cell": {"a": 4.736, "c": 11.484}, "sites": [["Ba", "2g", 0, 0.5, 0.2422], ["Zn", "1a", 0, 0, 0], ["Zn", "2g", 0, 0.5, 0.6342], ["In", "1c", 0.5, 0.5, 0.5], ["In", "1d", 0, 0, 0.5], ["In", "2g", 0, 0.5, 0.8705], ["Ge", "1b", 0.5, 0.5, 0]], "relaxed_in": "r²SCAN", "starting_structure": "a calculated one from the Alexandria database"}, "ground_state": {"method": "r²SCAN", "program": "dft", "energy_above_hull_meV_per_atom": 54, "magnetic_order": "none"}, "notes_on_the_results": {"notes": ["The plasma frequency is 4.41 eV in the ab plane and 2.24 along c, with a root mean square of 3.83. On their own k-mesh, these sums have 0.35 states per eV and atom at the Fermi level.", "The resistivity times λ is 18.1 × 10⁻¹⁶ Ω m² in the ab plane and 58.1 along c, with a harmonic mean of 23.5."]}, "run_times": {"this_property": ["r²SCAN single point with band energies (10 atoms, 196 k-points, bands at 40 k-points): 24 s on 4 vCPUs (AMD EPYC).", "r²SCAN single point with band energies, 8 runs (10 atoms, 196 k-points): from 14 s (bands at 92 k-points) to 60 s (bands at 1,350 k-points) on 16 vCPUs (AMD EPYC), summing to 4.3 min.", "BoltzTraP2, band interpolation and Boltzmann transport, 5 runs (10 atoms, 5 bands): from 3 s (40 irreducible k-points) to 13 s (1,350 irreducible k-points) on 4 vCPUs (Intel Xeon), summing to 28 s.", "Together these used 72 vCPU-minutes."]}}